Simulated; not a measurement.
{"formula": "Ag4Cl5", "space_group": "P-1", "property": "Bader charges", "method": {"name": "r²SCAN+rVV10, with Bader's analysis of the density", "program": "our DFT code", "known_error": "In our tests on over 100 crystals, our DFT code's and VASP's mean charges of an element differed by 0.01 e in the median, and by about 0.3 e at most, in perchlorates, where our DFT code's match a calculation with all the electrons."}, "notes": ["A Bader charge is not an oxidation state: in a salt it's usually smaller, and in an alloy it also counts how the atoms share the space.", "Our own script averages the atoms' charges, and gives any maximum of the density on a bond between two like atoms of a non-metal or metalloid to those atoms.", "Electrons between the atoms, as in an electride, count as an atom's unless the density has a maximum there."], "caution": "The crystal's structure or ground state is in some doubt; see the notes after the results.", "values": {"mean_charges_e": {"Ag": 0.68, "Cl": -0.55}, "mean_basin_volumes_Å3": {"Ag": 18.3, "Cl": 24.2}}, "structure": {"cell": {"a": 3.87, "b": 6.123, "c": 8.535, "alpha": 101.35, "beta": 88.17, "gamma": 101.33}, "sites": [["Ag", "2i", 0.1762, 0.2451, 0.5998], ["Ag", "2i", 0.3699, 0.7111, 0.8934], ["Cl", "1a", 0, 0, 0], ["Cl", "2i", 0.3127, 0.7856, 0.6083], ["Cl", "2i", 0.3008, 0.6209, 0.1881]], "relaxed_in": "r²SCAN+rVV10", "starting_structure": "a calculated one from the Alexandria database"}, "ground_state": {"method": "r²SCAN+rVV10", "program": "our DFT code", "energy_above_hull_meV_per_atom": 26, "magnetic_order": "none"}, "notes_on_the_results": {"notes": ["The remaining notes are on the crystal's structure and ground state.", "The crystal's relaxation moved far from the starting structure.", "By the formula's charges, there are holes on its Ag or its anions, which r²SCAN+rVV10 may spread too far. So the real crystal may have moments or a gap, as most other salts with such holes do in our calculations."]}, "run_times": {"this_property": ["Our DFT code, r²SCAN+rVV10 single point with Bader charges (9 atoms, 462 k-points): 11 s on 16 vCPUs (AMD EPYC)."]}}